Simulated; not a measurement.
{"formula": "Ti2O(PO4)2", "space_group": "C2/m", "property": "lattice thermal conductivity", "of": {"temperature_K": 600}, "method": {"name": "the phonons' Boltzmann equation with three-phonon, four-phonon and isotope scattering, and wave-like tunnelling between branches, on forces from r²SCAN", "program": "The DFT code, phono3py 4.13 and FourPhonon 1.3, with our own scripts for the force constants", "known_error": "In our test of r²SCAN near 300 K on 7 crystals with such strongly damped phonons, it was typically a factor of 1.4 from the measured value, and mostly too low."}, "notes": ["The crystal is taken as perfectly ordered, and any mixing of its elements on one kind of site, as in a solid solution, would usually lower the conductivity, and greatly if their masses differ widely.", "The conductivity is a mean over directions, for the perfect lattice as it is at 0 K, whether or not that survives to this temperature.", "The force constants were fitted to the forces in 70 randomly displaced supercells, with Born charges found by perturbation theory with r²SCAN.", "The strongest bonds set the cubic forces' share, which says little of a loosely held atom.", "The carriers' medians are weighted by the heat that each mode carries, and that of the free path needn't be the product of the other two. These medians follow whichever modes still carry the heat, so more scattering can raise them.", "The carriers' speed along a direction is only its part that way, and the figures that name no direction are of the mean.", "Branches are counted from the lowest at each wavevector.", "The phonons' mesh has 210 wavevectors, and a listed mode's share of the heat is that of all its equivalent wavevectors together. The modes nearest Γ also stand for the longer waves that the mesh misses, so their shares, and those of the lowest frequencies, depend on the mesh. The four-phonon rates are sampled at random, so the lifetime and share of a mode that is scattered mostly that way can be far off.", "Tunnelling between branches is in the conductivity, and is left out of the shares of the heat and of the medians.", "An element's sites are numbered in the order in which the structure lists them.", "Wavevectors q are in the reciprocal axes of the conventional cell.", "The remaining notes are on the crystal's structure and ground state.", "In a wide-gap oxide of Ti, V, Nb, Ta, Mo or W, the gap in r²SCAN is typically 0 to 15% below the measured edge of absorption, by our tests."], "caution": "Some of these results are doubtful; see the notes after them.", "values": {"conductivity_W_per_m_K": 2.8, "conductivity_by_axis_W_per_m_K": {"a": 2.4, "b": 4.1, "c": 1.9}, "principal_conductivities_W_per_m_K": [1.9, 2.4, 4.1], "isotopically_pure_conductivity_W_per_m_K": 2.8, "conductivity_in_100_nm_grains_W_per_m_K": 2.5, "conductivity_by_axis_within_one_100_nm_grain_W_per_m_K": {"a": 2.1, "b": 3.7, "c": 1.7}, "frequency_below_which_heat_is_carried_in_100_nm_grains_cm-1": {"50%": 96, "90%": 409}, "percent_of_heat_by_the_lowest_three_branches_in_100_nm_grains": 50, "lattice_thermal_diffusivity_mm2_per_s": 0.9, "isochoric_heat_capacity_MJ_per_m3_K": 3.12, "heat_carriers": {"median_free_path_nm": 5.8, "median_speed_km_per_s": 3.6, "median_lifetime_ps": 1.5, "percent_of_heat_capacity_that_carries_half_the_heat": 0.87}, "heat_carriers_along_the_best_direction": {"median_speed_km_per_s": 2.9, "median_lifetime_ps": 0.94, "percent_of_heat_capacity_that_carries_half_the_heat": 1.0}, "heat_carriers_along_the_worst_direction": {"median_speed_km_per_s": 2.4, "median_lifetime_ps": 3.1, "percent_of_heat_capacity_that_carries_half_the_heat": 0.28}, "frequency_below_which_heat_is_carried_cm-1": {"50%": 88, "90%": 374}, "percent_of_heat_by_frequency_cm-1": {"0 to 100": 58, "100 to 200": 22, "200 to 300": 6, "300 to 400": 4, "400 to 500": 2, "500 to 600": 3, "over 600": 4}, "percent_of_heat_by_branch": {"1": 25, "2": 23, "3": 9, "4": 6, "5": 4, "6": 2, "7 to 78": 31}, "modes_that_carry_the_most_heat": [{"branch": 2, "at": "q = (0, 1/7, 0)", "equivalent_wavevectors": 2, "frequency_cm-1": 30, "speed_km_per_s": 4.2, "lifetime_ps": 28, "percent_of_heat": 5.6}, {"branch": 1, "at": "q = (1/3, 0, −1/5)", "equivalent_wavevectors": 2, "frequency_cm-1": 33, "speed_km_per_s": 3.5, "lifetime_ps": 19, "percent_of_heat": 3.1}, {"branch": 3, "at": "q = (0, 1/7, 0)", "equivalent_wavevectors": 2, "frequency_cm-1": 81, "speed_km_per_s": 10, "lifetime_ps": 2.4, "percent_of_heat": 2.8}, {"branch": 1, "at": "q = (0, 1/7, 0)", "equivalent_wavevectors": 2, "frequency_cm-1": 29, "speed_km_per_s": 3.8, "lifetime_ps": 16, "percent_of_heat": 2.5}, {"branch": 1, "at": "q = (0, 1/7, 1/5)", "equivalent_wavevectors": 4, "frequency_cm-1": 47, "speed_km_per_s": 3.8, "lifetime_ps": 6.9, "percent_of_heat": 2.3}, {"branch": 1, "at": "q = (1/3, 0, 0)", "equivalent_wavevectors": 2, "frequency_cm-1": 43, "speed_km_per_s": 3.7, "lifetime_ps": 12, "percent_of_heat": 2.3}, {"branch": 4, "at": "q = (1/3, 1/7, −1/5)", "equivalent_wavevectors": 4, "frequency_cm-1": 93, "speed_km_per_s": 7.7, "lifetime_ps": 1.7, "percent_of_heat": 2.2}, {"branch": 3, "at": "q = (1/3, 0, −1/5)", "equivalent_wavevectors": 2, "frequency_cm-1": 61, "speed_km_per_s": 6.7, "lifetime_ps": 3.6, "percent_of_heat": 2.2}], "heat_capacity_weighted_anharmonic_linewidth_percent_of_frequency": 5.0, "cubic_forces_at_classical_thermal_displacements_percent_of_harmonic": 19, "four_phonon_percent_of_heat_carrying_phonons_scattering": 25, "tunnelling_percent_of_conductivity": 34}, "structure": {"cell": {"a": 13.133, "b": 6.316, "c": 9.647, "beta": 131.81}, "sites": [["Ti", "4i", 0.0533, 0, 0.4053], ["Ti", "4i", 0.3163, 0, 0.8604], ["P", "4i", 0.1685, 0, 0.0391], ["P", "4i", 0.4074, 0, 0.6577], ["O", "4i", 0.0249, 0, 0.8448], ["O", "4i", 0.1143, 0, 0.659], ["O", "4i", 0.2616, 0, 0.5887], ["O", "4i", 0.2765, 0, 0.0219], ["O", "4i", 0.4851, 0, 0.8687], ["O", "8j", 0.0665, 0.3049, 0.4051], ["O", "8j", 0.1841, 0.1972, 0.1444]], "relaxed_in": "r²SCAN", "starting_structure": "a guess, made by putting other elements into another crystal's structure, and relaxing or resizing it with learned potentials"}, "ground_state": {"method": "r²SCAN", "program": "dft", "energy_above_hull_meV_per_atom": 0, "magnetic_order": "none"}, "notes_on_the_results": {"notes": ["The direction of the lowest principal value lies 18° from c.", "The conductivity would be 32% higher without four-phonon scattering, and unchanged in the relaxation-time approximation.", "Our own correction for the longest sound waves, which phono3py's mesh samples poorly, gives 10% of the conductivity.", "The grains' walls are taken to scatter every phonon. The conductivity in grains includes 0.96 W/(m K) of tunnelling, which was calculated again with the walls' scattering added to the modes' widths. The values by axis within one grain include tunnelling.", "Tunnelling isn't calculated again for the mean values without four-phonon scattering and with one isotope of each element, but is held at 0.96 W/(m K).", "By the fitted force constants, the lowest optical mode at Γ is 67 cm⁻¹, with 80% of its kinetic energy on O (43% on O6 and 23% on O3) and 16% on Ti (11% on Ti1); and the lowest mode of the waves that double the cell, at q = (1, 0, 1/2), is 68 cm⁻¹, moving the atoms mostly along b, with 64% of its kinetic energy on O (27% on O6 and 15% on O3), 25% on Ti (14% on Ti2 and 10% on Ti1) and 12% on P (11% on P1). A mode can be low because its atoms are heavy, so these shares needn't show which atom is held most loosely.", "At 600 K its phonons are strongly damped. Heat then also shifts their frequencies, which is left out, and can change the value by a third or more.", "A separate calculation of its harmonic spectrum, by frozen waves, found no imaginary mode at its own wavevectors."]}, "run_times": {"this_property": ["Drawing of randomly displaced supercells: 3 s on 4 vCPUs (Intel Xeon).", "r²SCAN single point, 74 runs: from 5 s (104 atoms, 2 k-points) to 59 s (130 atoms, 2×2×2 k-mesh) on 16 vCPUs, summing to 20 min.", "r²SCAN DFPT permittivity and Born charges with their ground state (26 atoms, 36 k-points, further k-points of its own for the field's response): 13 s on 16 vCPUs (AMD EPYC).", "phono3py and FourPhonon, phonon Boltzmann transport with three-phonon scattering and randomly sampled four-phonon processes, after a fit of force constants to given forces (26 atoms, 210 three-phonon q-points): 6.9 min on 16 vCPUs (Intel Xeon).", "Together these used 7.2 vCPU-hours."]}}